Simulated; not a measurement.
{"material": "amorphous Zr₅₃Ta₄₇ oxide", "nominal_atomic_percent": {"O": 69.09, "Ta": 14.53, "Zr": 16.38}, "how_its_cells_were_made": "The learned potential PET-MAD-S 1.6 cooled 6 melts of about 97 atoms (starting temperature 4000 to 4300 K) at 88 to 95 K/ps, with its pressure corrected to DFT's, to 45% of their starting temperature, and then to 300 K in a few ps. VASP, in r²SCAN+rVV10 without spin, then relaxed each glass's atoms and volume at 0 K. Springs kept the hot anions from pairing. So fast a quench leaves more disorder than a real glass has, and the composition may really crystallise or unmix.", "cell": "Number 4 of 6. One cell's values scatter about the glass's.", "atoms_in_the_cell": {"O": 67, "Ta": 14, "Zr": 16}, "structure": {"method": "A learned potential's quench, last relaxed in r²SCAN+rVV10 by our DFT code.", "cubic_cell_side_angstrom": 10.679, "positions_angstrom": {"O": [[2.8, 4.65, 7.34], [0.58, 5.58, 9.19], [4.87, 8.86, 10.16], [9.98, 8.43, 8.28], [1.09, 7.23, 6.88], [7.03, 4.46, 1.13], [9.25, 3.69, 10.64], [8.99, 5.58, 3.49], [1.29, 1.68, 6.52], [4.97, 5.68, 6.14], [5.06, 3.06, 0.64], [5.36, 3.1, 3.26], [8.69, 0.04, 5.79], [9.07, 6.62, 0.99], [5.16, 10.6, 4.88], [3.38, 5.22, 10.08], [7.72, 1.22, 1.12], [0.05, 8.54, 10.56], [7.88, 9.17, 10.65], [1.99, 5.43, 5.12], [9.36, 2.72, 6.59], [7.92, 6.03, 5.74], [6.69, 1.16, 6.82], [2.7, 2.89, 4.05], [10.15, 0.61, 10.64], [10.19, 0.42, 8.2], [7.49, 10.09, 3.75], [7.16, 3.72, 5.33], [9.36, 10.27, 2.2], [7.88, 10.26, 8.54], [10.13, 5.12, 6.61], [4.71, 2.73, 5.77], [8.38, 5.6, 8.36], [6.22, 7.92, 4.9], [3.45, 7.72, 5.1], [10.35, 1.02, 3.9], [4.08, 5.3, 3.6], [4.82, 6.41, 1.27], [1.78, 9.76, 8.39], [9.03, 3.21, 2.66], [0.67, 2.98, 8.69], [5.82, 3.92, 8.14], [3.66, 1.21, 7.67], [0.33, 3.62, 4.32], [2.57, 7.9, 0.07], [8.18, 2.46, 8.79], [8.72, 8.31, 5.35], [3.95, 8.8, 2.73], [1.07, 2.31, 1.7], [5.83, 6.84, 9.16], [5.63, 10.26, 1.38], [2.87, 2.74, 9.59], [2.43, 0.37, 4.39], [7.41, 7.83, 7.59], [6.87, 7.97, 2.45], [0.46, 9.28, 4.9], [9.51, 8.06, 3.13], [3.71, 0.91, 2.13], [5.48, 9.55, 7.55], [1.64, 6.97, 3.06], [2.59, 0.45, 10.5], [3.15, 4.18, 1.71], [6.39, 5.67, 3.5], [5.81, 1.44, 9.44], [3.24, 7.13, 8.32], [0.35, 5.24, 1.75], [1.49, 9.36, 2.06]], "Ta": [[4.12, 6.93, 10.17], [5.44, 4.24, 4.9], [9.1, 4.82, 1.48], [2.76, 6.45, 6.39], [1.21, 1.91, 4.74], [2.06, 4.4, 8.97], [6.45, 8.87, 8.91], [7.31, 9.83, 1.81], [7.91, 7.11, 3.94], [5.16, 4.52, 1.87], [9.54, 9.83, 9.69], [5.3, 2.08, 7.77], [8.65, 1.15, 7.38], [9.54, 9.88, 4.16]], "Zr": [[1.84, 4.8, 3.21], [9.64, 3.99, 8.46], [2.16, 8.95, 3.86], [9.41, 7.04, 6.96], [1.84, 1.08, 8.5], [4.89, 7.25, 3.52], [0.2, 7.48, 1.66], [4.21, 1.39, 4.04], [2.92, 2.27, 0.89], [6.66, 9.76, 5.75], [6.54, 5.77, 7.57], [9.89, 1.57, 1.79], [3.53, 9.79, 0.95], [1.33, 7.99, 8.88], [9.15, 4.22, 5.07], [7.03, 2.61, 10.62]]}}, "density": {"method": "The volume that VASP's r²SCAN+rVV10 gave after the learned potential's quench.", "known_error": "It was 4% from the measured density (root mean square) in 45 oxide glasses and dense films.", "g_per_cm3": 6.91}, "thermal_conductivity": {"method": "Calculated by the harmonic theory of Allen and Feldman, in r²SCAN+rVV10 without spin, by our plane-wave PAW DFT code. That relaxed the cell's atoms again at its volume, to 0.003 eV/Å, and found its force constants by perturbation theory, at 500 eV and Γ. They were interpolated to 4×4×4 wavevectors, with the long-ranged forces of the Born charges. A mode's diffusivity sums its couplings to the others by the heat flux, and we gave that sum's delta function a Gaussian's standard deviation of 1.2 meV, which is four spacings of the lower half of the modes. The modes have Bose–Einstein statistics, and the structure is frozen at every temperature. Anharmonicity, the long free paths of sound waves, any electrons' heat and a film's interfaces are left out.", "known_error": "It usually reads low, and it failed its check on films. For about 55 bulk oxide glasses at room temperature, it gave a median 0.8 of the measured value, and 0.65 to 1.1 for eight in ten. About a quarter of those were measured as diffusivities, which we multiplied by our own heat capacities. For 19 oxide and nitride films the median was 0.8 too, but that range was 0.5 to 1.6, and it predicted the changes between one laboratory's films no better than assuming none. In–Zn and In–Ga–Zn oxides read 0.45 to 0.75, and no oxide of Hf or Zr could be checked. Other temperatures are nearly unchecked, and the cold values can be much lower still, as Si₃N₄'s was at 100 K.", "at_300_k_w_per_m_k": 0.858, "along_x_y_and_z_at_300_k_w_per_m_k": [0.848, 0.868, 0.858], "by_temperature_w_per_m_k": {"100 K": 0.412, "150 K": 0.577, "200 K": 0.701, "250 K": 0.792, "300 K": 0.858, "400 K": 0.942, "500 K": 0.99, "600 K": 1.02}}, "dielectric_response": {"method": "Perturbation theory in r²SCAN+rVV10 by our DFT code, on a shifted 2×2×2 mesh, with the ions' part from the harmonic modes at Γ. One soft mode can dominate that part in a cell.", "known_error": "These weren't themselves checked against measurements. In 356 oxide cells both constants were a median 2% above those of a method in VASP, whose static constant erred by about 25% against measured oxides. That one was 1.6 to 1.8 times too high for five of nine films with much La or Zr, and only 0.4 to 0.6 of the four highest measured constants, those of Nb₂O₅, SrTa₂O₆, LaLuO₃ and a bismuth borate.", "electronic_dielectric_constant": 4.67, "static_dielectric_constant": 25.8, "mean_born_charges_e": {"O": -2.53, "Ta": 5.96, "Zr": 5.4}}, "run_times": ["r²SCAN+rVV10 relaxation, perturbation theory with a field and Allen–Feldman sums in our DFT code (97 atoms): 784 s on 16 vCPUs (AMD EPYC)."]}